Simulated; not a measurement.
{"formula": "Bi7Nb3O18", "space_group": "P1", "property": "refractive index and optical absorption", "method": {"name": "r²SCAN by independent particles, moved to HSE06's gap, without excitons, local fields, phonons or spin–orbit coupling", "program": "dft", "known_error": "In our tests on 54 crystals with direct gaps over 1.2 eV, it missed the refractive index measured below the gap by 3% on average, while Abbe numbers were about a quarter too high, and absorption near the edge was often only half the measured."}, "notes": ["If p, d or f levels of Bi form a band edge, spin–orbit coupling mixes them, which can brighten a weak or forbidden transition, though not one that parity forbids, and can shrink the spread between polarisations.", "The onsets share the error of HSE06's gap. In our tests on 25 oxides of early transition metals to which it gave 2 to 4 eV, HSE06 missed the measured gap, mostly an edge of absorption, by 0.4 eV on average, and was usually too wide."], "values": {"refractive_index_at_long_wavelengths": 2.36, "electronic_permittivity": 5.59, "refractive_index_at_589_nm": 2.46, "refractive_index_at_589_nm_by_polarisation": {"at 24° from c": 2.42, "nearly perpendicular to the ac plane": 2.47, "at 28° from a": 2.5}, "birefringence_at_long_wavelengths": 0.073, "birefringence_at_589_nm": 0.08, "abbe_number": 19, "onset_of_direct_absorption_at_1_per_μm_eV": 3.61, "onset_above_band_gap_eV": 0.36, "onset_of_direct_absorption_at_10_per_μm_eV": 4.14, "direct_absorption_at_589_nm_per_μm": 0, "efficiency_of_an_ideal_solar_cell_0.5_μm_thick_by_direct_absorption_percent": 0.9}, "structure": {"cell": {"a": 6.668, "b": 7.623, "c": 16.656, "alpha": 103.24, "beta": 94.14, "gamma": 89.88}, "sites": [["Bi", "1a", 0, 0, 0], ["Bi", "1a", 0.0015, 0.4763, 0.9748], ["Bi", "1a", 0.1232, 0.5371, 0.6171], ["Bi", "1a", 0.1406, 0.034, 0.585], ["Bi", "1a", 0.2925, 0.9032, 0.7952], ["Bi", "1a", 0.3558, 0.3866, 0.7932], ["Bi", "1a", 0.4653, 0.7543, 0.0148], ["Bi", "1a", 0.4717, 0.2506, 0.0156], ["Bi", "1a", 0.6207, 0.8027, 0.6151], ["Bi", "1a", 0.6341, 0.2884, 0.5858], ["Bi", "1a", 0.6558, 0.0942, 0.1995], ["Bi", "1a", 0.7116, 0.5876, 0.1878], ["Bi", "1a", 0.9094, 0.7052, 0.4107], ["Bi", "1a", 0.9807, 0.2176, 0.4032], ["Nb", "1a", 0.1827, 0.8373, 0.1869], ["Nb", "1a", 0.1871, 0.3336, 0.1899], ["Nb", "1a", 0.4289, 0.4612, 0.4153], ["Nb", "1a", 0.4283, 0.9552, 0.409], ["Nb", "1a", 0.828, 0.6408, 0.7931], ["Nb", "1a", 0.832, 0.1337, 0.7889], ["O", "1a", 0.1171, 0.5028, 0.4337], ["O", "1a", 0.1224, 0.9274, 0.4429], ["O", "1a", 0.1278, 0.5774, 0.7581], ["O", "1a", 0.1327, 0.1736, 0.7752], ["O", "1a", 0.1322, 0.5953, 0.1989], ["O", "1a", 0.1592, 0.312, 0.0578], ["O", "1a", 0.1628, 0.7367, 0.0595], ["O", "1a", 0.2405, 0.0745, 0.1568], ["O", "1a", 0.2865, 0.8257, 0.6622], ["O", "1a", 0.3016, 0.9282, 0.2965], ["O", "1a", 0.3054, 0.9779, 0.9635], ["O", "1a", 0.3088, 0.3613, 0.2959], ["O", "1a", 0.3125, 0.4678, 0.9316], ["O", "1a", 0.3326, 0.3179, 0.644], ["O", "1a", 0.3511, 0.217, 0.4355], ["O", "1a", 0.4593, 0.9723, 0.5348], ["O", "1a", 0.4656, 0.6941, 0.39], ["O", "1a", 0.4696, 0.562, 0.5333], ["O", "1a", 0.4891, 0.3628, 0.1545], ["O", "1a", 0.4911, 0.7858, 0.1557], ["O", "1a", 0.5519, 0.0939, 0.8005], ["O", "1a", 0.5569, 0.6995, 0.7945], ["O", "1a", 0.6403, 0.0342, 0.0708], ["O", "1a", 0.6926, 1.0045, 0.3986], ["O", "1a", 0.6964, 0.3936, 0.3994], ["O", "1a", 0.7347, 0.5231, 0.0625], ["O", "1a", 0.7759, 0.1363, 0.6702], ["O", "1a", 0.7879, 0.5348, 0.6638], ["O", "1a", 0.8018, 0.4079, 0.8187], ["O", "1a", 0.8816, 0.7772, 0.5374], ["O", "1a", 0.8963, 0.8797, 0.7609], ["O", "1a", 0.9068, 0.1592, 0.9102], ["O", "1a", 0.9094, 0.8968, 0.1963], ["O", "1a", 0.9101, 0.2941, 0.2004], ["O", "1a", 0.9254, 0.7499, 0.9043], ["O", "1a", 0.9693, 0.2602, 0.5312]], "relaxed_in": "r²SCAN", "starting_structure": "a guess, made by putting other elements into another crystal's structure, and relaxing or resizing it with learned potentials"}, "ground_state": {"method": "r²SCAN", "program": "dft", "energy_above_hull_meV_per_atom": 1, "magnetic_order": "none"}, "notes_on_the_results": {"notes": ["Every transition is moved up by 0.76 eV, which makes the least direct gap 3.29 eV, as in HSE06. The band gap in HSE06 is 3.26 eV, and without phonons nothing is absorbed between the two.", "The transition across r²SCAN's least direct gap, at Γ, is forbidden or nearly so: its Kane energy 2|p|²/m is under 0.01 eV. The first transition at that point whose mean Kane energy is 1 eV or more lies 1.54 eV higher.", "Direct absorption that is under 1 per μm, but can still matter in a thick piece, begins at the least direct gap of 3.29 eV.", "Some polarisation reaches 1 per μm at 3.47 eV, and at 3.91 eV all of them do, a spread of 0.44 eV. The first polarisation lies nearly perpendicular to the ac plane and the last at 26° from a, 83° apart. In between, the strongest absorption falls back to 0.99 per μm, at 3.56 eV.", "Up to 10 eV, the mean ε₂, smoothed, has a peak of 8.6 at 5.9 eV.", "The remaining notes are on the crystal's structure and ground state.", "Without spin–orbit coupling, a wide gap in r²SCAN of an oxide of Bi is typically within about 10% of the measured edge of absorption."]}, "run_times": {"this_property": ["HSE06 single point with band energies (56 atoms, 12 k-points, bands at 6 k-points): 1.9 min on 32 vCPUs (AMD EPYC).", "r²SCAN single point with independent-particle optics, 2 runs (56 atoms, 24 k-points): 1.7 min (1 k-point for the optics, 119 empty bands) and 41 min (202 empty bands) on 16 vCPUs (AMD EPYC).", "Together these used 12 vCPU-hours."]}}